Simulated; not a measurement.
{"formula": "C20H22Ag2F12O4S4", "space_group": "P-1", "property": "band gap", "method": {"name": "HSE06, without phonons or spin–orbit coupling, but for the values that name the coupling", "program": "dft", "known_error": "In our tests on 80 compounds of Cu or Ag, HSE06 missed the measured gap by 0.35 eV on average, and was usually too narrow."}, "notes": ["HSE06's band edges were sought on its k-mesh, at points where the ground state's bands lie at or near their edges, and where its own levels pointed to a narrower gap. So a place that symmetry doesn't fix is usually taken from those bands, and is only rough.", "Coordinates of k are in the reciprocal axes of the conventional cell."], "caution": "The crystal's structure or ground state is in some doubt; see the notes after the results.", "structure": {"cell": {"a": 7.795, "b": 8.694, "c": 10.805, "alpha": 103.02, "beta": 96.2, "gamma": 101.74}, "sites": [["Ag", "2i", 0.1793, 0.2054, 0.0467], ["H", "2i", 0.0279, 0.9889, 0.7348], ["H", "2i", 0.1337, 0.6612, 0.071], ["H", "2i", 0.1277, 0.5764, 0.9057], ["H", "2i", 0.1256, 0.7372, 0.734], ["H", "2i", 0.2055, 0.9746, 0.6479], ["H", "2i", 0.2553, 0.4242, 0.4892], ["H", "2i", 0.3463, 0.8451, 0.7993], ["H", "2i", 0.3991, 0.5605, 0.0334], ["H", "2i", 0.4318, 0.8008, 0.2181], ["H", "2i", 0.4566, 0.6888, 0.9313], ["H", "2i", 0.4837, 0.9319, 0.1166], ["C", "2i", 0.1158, 0.6176, 0.369], ["C", "2i", 0.1691, 0.9894, 0.7437], ["C", "2i", 0.2072, 0.4837, 0.3085], ["C", "2i", 0.197, 0.6762, 0.9878], ["C", "2i", 0.2073, 0.8505, 0.7971], ["C", "2i", 0.2669, 0.3926, 0.3884], ["C", "2i", 0.341, 0.2612, 0.3425], ["C", "2i", 0.3882, 0.1674, 0.4418], ["C", "2i", 0.3928, 0.6783, 0.0156], ["C", "2i", 0.4899, 0.8135, 0.1324], ["O", "2i", 0.211, 0.4688, 0.1915], ["O", "2i", 0.3672, 0.2037, 0.2313], ["S", "2i", 0.1525, 0.8638, 0.9583], ["S", "2i", 0.2786, 0.1953, 0.8374], ["F", "2i", 0.0628, 0.4376, 0.6615], ["F", "2i", 0.1544, 0.6679, 0.498], ["F", "2i", 0.1582, 0.7483, 0.3223], ["F", "2i", 0.2393, 0.0672, 0.4574], ["F", "2i", 0.4623, 0.2638, 0.5591], ["F", "2i", 0.5, 0.0758, 0.402]], "relaxed_in": "r²SCAN+rVV10", "starting_structure": "a measured one from the Crystallography Open Database"}, "values": {"band_gap_eV": 3.73, "gap_type": "indirect, but nearly direct", "valence_top_at": "zone-boundary point k = (0.5, 0, −0.5)", "conduction_bottom_at": "near k = (0.24, −0.3, 0.22)", "least_direct_gap_eV": 3.74, "least_direct_gap_at": "near k = (0.42, 0.17, 0.31)", "band_gap_with_spin_orbit_eV": 3.72}, "ground_state": {"method": "r²SCAN+rVV10", "program": "dft", "energy_above_hull_meV_per_atom": 264, "band_gap_eV": 2.78, "magnetic_order": "none"}, "notes_on_the_results": {"notes": ["The gap with spin–orbit coupling is HSE06's, less the 0.01 eV that the coupling takes from the gap in r²SCAN on this structure.", "The remaining notes are on the crystal's structure and ground state.", "The crystal's relaxation moved far from the starting structure.", "Its volume ends 6% smaller than in the measured structure from which it began. The calculation leaves out thermal and zero-point expansion."]}, "run_times": {"this_property": ["HSE06 single point with band energies (64 atoms, 18 k-points, bands at 8 k-points): 42 s on 32 vCPUs (AMD EPYC).", "r²SCAN single point, 2 runs (64 atoms): 10 s (18 k-points) and 23 s (60 k-points) on 16 vCPUs (AMD EPYC).", "r²SCAN single point with band energies, 2 runs (64 atoms, 18 k-points): 24 s (bands at 37 k-points) and 38 s (bands at 82 k-points) on 16 vCPUs (AMD EPYC).", "r²SCAN+SOC single point with band energies (64 atoms, 18 k-points, with a search for the band edges over many further k-points): 48 s on 16 vCPUs (AMD EPYC).", "Together these used 61 vCPU-minutes.", "Of these, the runs added for a study of the band edges with spin–orbit coupling (methods run: r²SCAN, r²SCAN+SOC) used 38 vCPU-minutes.", "A calculation may also rest on runs that weren't added for it."]}}